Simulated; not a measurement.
{"formula": "Fe3Ni2", "space_group": "R-3m", "property": "electric field gradients and quadrupole couplings", "method": {"name": "r²SCAN", "program": "our DFT code", "known_error": "In our tests on 74 crystals, none a known magnet or with a U, 83 quadrupole couplings lay typically 10% from the measured ones, but small ones can be far off, and in four salts with nearly degenerate d orbitals Fe's Mössbauer splittings were mostly 1.6 to 3 times too large."}, "notes": ["The gradients are for atoms at rest. Vzz is the tensor's principal value of largest size. A coupling is the size of eQVzz/h, for the isotope's tabulated quadrupole moment Q (Stone, IAEA, INDC(NDS)-0833, 2021). A site's number counts its element's sites in the structure's order.", "The gradient at Ni is less sure than the known error says. In our repeats of gradients over 0.3 × 10²¹ V/m² that passed our other checks, our DFT code's and VASP's sizes differed by over a quarter at 17 of 48 sites of Ni and 12 of 44 of Ir, against 4% of all others.", "The gradients are those of the magnetic state, whose order, uneven filling of the orbitals or slight distortion can give a site a gradient or an asymmetry that the structure's symmetry forbids. Where it makes a site's atoms differ, the largest is given. An NQR line leaves out the hyperfine field of that order, which would split it.", "The remaining notes are on the crystal's structure and ground state.", "r²SCAN puts the magnetic metals Cr, Fe and Co too low in energy beside many of their compounds, so one that has been made can seem unstable, most of all where that element is among its competing phases.", "r²SCAN can give a metal moments that are too large, or that the real one lacks, and can choose the wrong order."], "caution": "Some of these results are doubtful; see the notes after them.", "values": {"sites": {"Fe1": {"Vzz_1e21_V_per_m2": 1.92, "asymmetry": 0.0}, "Fe2": {"Vzz_1e21_V_per_m2": 0.82, "asymmetry": 0.0}, "Ni": {"Vzz_1e21_V_per_m2": -1.27, "asymmetry": 0.0, "Vzz_axis": "along c", "isotope": "61Ni", "quadrupole_coupling_size_MHz": 4.97, "highest_NQR_line_MHz": 2.48}}}, "structure": {"cell": {"a": 2.53, "c": 30.892}, "sites": [["Fe", "3a", 0, 0, 0], ["Fe", "6c", 0, 0, 0.2013], ["Ni", "6c", 0, 0, 0.3995]], "relaxed_in": "r²SCAN", "starting_structure": "a calculated one from the Alexandria database"}, "ground_state": {"method": "r²SCAN", "program": "our DFT code", "energy_above_hull_meV_per_atom": 105, "magnetic_order": "ferromagnetic"}, "notes_on_the_results": {"notes": ["By Löwdin's projections, Ni's d orbitals hold 8.81 electrons, and dxy + dx²−y² − (dxz + dyz)/2 − dz² is −0.01, with z along the axis of Vzz. These counts move charge from anions to cations, so they compare only between sites with like neighbours, and to about 0.03 electron. A positive imbalance makes Vzz more positive, but uneven p orbitals, which aren't counted, often outweigh it.", "At Fe1 and Fe2, a coarser mesh of k-points may change the gradient by up to a quarter, or by 0.04 × 10²¹ V/m² where it is small.", "The remaining notes are on the crystal's structure and ground state.", "Another structure of this formula, one from the Materials Project in space group P4/mmm, lies 87 meV per atom below the crystal."]}, "run_times": {"this_property": ["Our DFT code, r²SCAN single point with electric field gradients, 2 runs (5 atoms, spin-polarised): 23 s (3,125 k-points) and 59 s (8,192 k-points) on 16 vCPUs (AMD EPYC).", "Our DFT code, r²SCAN single point (5 atoms, 1,600 k-points, spin-polarised): 58 s on 4 vCPUs (AMD EPYC).", "Together these used 26 vCPU-minutes."]}}